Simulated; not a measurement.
{"formula": "CsNaPtAs2", "space_group": "Cmcm", "property": "refractive index and optical absorption", "method": {"name": "r²SCAN+rVV10 by independent particles, moved to HSE06's gap, without excitons, local fields, phonons or spin–orbit coupling", "program": "dft", "known_error": "In our tests on 54 crystals with direct gaps over 1.2 eV, it missed the refractive index measured below the gap by 3% on average, while Abbe numbers were about a quarter too high, and absorption near the edge was often only half the measured."}, "notes": ["If p, d or f levels of Pt form a band edge, spin–orbit coupling mixes them, which can brighten a weak or forbidden transition, though not one that parity forbids, and can shrink the spread between polarisations.", "The onsets share the error of HSE06's gap. In our tests on nine compounds of Pd, Pt or Ir without moments, none an oxide, fluoride or chloride, HSE06 missed the measured gap by 0.3 eV on average, either way.", "Coordinates of k are in the reciprocal axes of the conventional cell."], "caution": "The crystal's structure or ground state is in some doubt; see the notes after the results.", "values": {"refractive_index_at_long_wavelengths": 3.18, "electronic_permittivity": 10.1, "refractive_index_at_589_nm": 4.32, "refractive_index_at_589_nm_by_polarisation": {"along a": 3.99, "along b": 4.49, "along c": 4.71}, "birefringence_at_long_wavelengths": 0.694, "birefringence_at_589_nm": 0.72, "abbe_number": null, "onset_of_direct_absorption_at_1_per_μm_eV": 1.31, "onset_above_band_gap_eV": 0.36, "onset_of_direct_absorption_at_10_per_μm_eV": 1.75, "direct_absorption_at_589_nm_per_μm": 37, "efficiency_of_an_ideal_solar_cell_0.5_μm_thick_by_direct_absorption_percent": 21.9}, "structure": {"cell": {"a": 6.822, "b": 12.778, "c": 6.104}, "sites": [["Cs", "4c", 0, 0.4012, 0.25], ["Na", "4c", 0, 0.8003, 0.25], ["Pt", "4a", 0, 0, 0], ["As", "8g", 0.177, 0.1237, 0.25]], "relaxed_in": "r²SCAN+rVV10", "starting_structure": "a calculated one, made by putting other elements into a structure from the Materials Project or the Crystallography Open Database and relaxing it with the learned potential PET-OMat"}, "ground_state": {"method": "r²SCAN+rVV10", "program": "dft", "energy_above_hull_meV_per_atom": 38, "magnetic_order": "none"}, "notes_on_the_results": {"notes": ["Every transition is moved up by 0.56 eV, which makes the least direct gap 1.18 eV, as in HSE06. The band gap in HSE06 is 0.95 eV, and without phonons nothing is absorbed between the two.", "The transition across r²SCAN+rVV10's least direct gap, at a point near k = (0.56, 0, 0), is weak: its Kane energy 2|p|²/m is 0.05 eV, as a mean over polarisations (0.00 along a, 0.00 along b and 0.16 along c). The first transition at that point whose mean Kane energy is 1 eV or more lies 0.92 eV higher.", "Some polarisation reaches 1 per μm at 1.29 eV, and at 1.87 eV all of them do, a spread of 0.58 eV. By axis, it is first reached at 1.80 eV along a, 1.87 eV along b and 1.29 eV along c.", "Up to 8 eV, the mean ε₂, smoothed by 0.1 eV, has a peak of 15 at 2.2 eV.", "Light of 589 nm lies above the direct gap, so the index there is the real part of a complex one, which we haven't tested and which can change fast with the wavelength. The mean index doesn't rise from 656 nm to 486, where it is 4.21 and 2.76, so it has no Abbe number.", "Sunlight (AM1.5G) offers 51.2 mA/cm² above the band gap of 0.95 eV, of which a film 500 nm thick on a mirror, with no reflection at its front, absorbs 36.6 by direct transitions. With only the radiative loss of a perfect absorber with that gap, a film's efficiency would be 21.9%.", "The remaining notes are on the crystal's structure and ground state.", "In r²SCAN+rVV10, a gap as narrow as this crystal's is often half the real one, or less."]}, "run_times": {"this_property": ["HSE06 single point with band energies (10 atoms, 64 k-points, bands at 1 k-point): 22 s on 16 vCPUs (Intel Xeon).", "r²SCAN+rVV10 single point with independent-particle optics (10 atoms, 120 k-points, 60-point k-mesh for the optics, 125 bands, k·p interpolation between the k-points): 84 s on 4 vCPUs (Intel Xeon).", "r²SCAN+rVV10 single point with independent-particle optics (10 atoms, 120 k-points, 1 k-point for the optics, 26 empty bands): 43 s on 4 vCPUs (Intel Xeon).", "Together these used 14 vCPU-minutes."]}}